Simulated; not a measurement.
{"formula": "CoBr2·4H2O", "space_group": "P2_1/c", "property": "orbital make-up of the electronic states", "method": {"name": "r²SCAN+U+rVV10 (U = 2.3 eV on Co), with Löwdin's projections of the states", "program": "our DFT code", "known_error": "In our tests on eleven compounds of Cr to Ni, VASP's U, which acts on other orbitals than our DFT code's, gave the d states 1 to 9 points more of the valence edge, in one made the lowest empty state another band's, and moved the d states' centre up by up to 0.4 eV and the anion's p down by up to 0.6 in the five where those were compared, while another choice of orbitals often changes a share by 10 to 60% of itself."}, "notes": ["Our DFT code projects the states on free atoms' orbitals, made orthogonal by Löwdin's method, and our own script averages over energy, so counts and shares are approximate.", "A shell's centre is the mean energy of the middle 80% of its filled states, over all its element's atoms, and its marks are the means around their 10% and 90% points. Its count includes its share of the bonds, so a formally empty shell has one too.", "What a shell has below the lowest energy that is counted, as in the 2s bands of N, O and F, is left out, so its count can be short.", "Energies are from the valence-band top, and states are counted down to −12 eV. A shell may have gaps between its marks, so its centre is a mean and needn't be a level. Weight in a distant band can pull a mark far out, and the centre too.", "The U lowers the filled states of the shell that it acts on and raises the empty ones, so these figures depend on its size.", "The shares of the highest filled and the lowest empty state are means over any states that are degenerate with them. Those within 0.3 eV can differ, since a flatter band nearby can outweigh that state.", "The rest of the states lies in shells that aren't named, such as most elements' outer s, or in no orbital, as between the atoms. Most metals' empty p shells aren't projected on, so their neighbours' counts and shares take in part of that weight.", "These states are calculated without spin–orbit coupling, which would split Br 4p.", "The remaining notes are on the crystal's structure and ground state.", "In our tests on oxides, the gap in r²SCAN with a U missed measured ones by 0.5 eV on average, and was about as often too wide as too narrow.", "r²SCAN+U+rVV10 can choose the wrong magnetic order, or give one to a crystal that really has none."], "caution": "The crystal's structure or ground state is in some doubt; see the notes after the results.", "values": {"filled_shells": {"Co 3d": {"electrons_per_atom": 7.2, "centre_eV": -2.36, "lower_mark_eV": -5.2, "upper_mark_eV": -0.3}, "O 2p": {"electrons_per_atom": 5.0, "centre_eV": -4.86, "lower_mark_eV": -8.0, "upper_mark_eV": -1.6}, "H 1s": {"electrons_per_atom": 0.4, "centre_eV": -7.42, "lower_mark_eV": -8.1, "upper_mark_eV": -3.3}, "Br 4p": {"electrons_per_atom": 5.6, "centre_eV": -1.05, "lower_mark_eV": -2.4, "upper_mark_eV": -0.4}}, "shares_within_0.3_eV_of_the_valence_band_top_percent": {"Br 4p": 49, "Co 3d": 40, "O 2p": 10, "H 1s": 1, "the rest": 1}, "shares_within_0.3_eV_of_the_conduction_band_bottom_percent": {"Co 3d": 95, "O 2p": 2, "H 1s": 1, "the rest": 1}, "shares_of_the_highest_filled_state_percent": {"Br 4p": 67, "Co 3d": 17, "O 2p": 15, "the rest": 1}, "shares_of_the_lowest_empty_state_percent": {"Co 3d": 95, "O 2p": 3, "H 1s": 1, "the rest": 1}, "other_spins_edge_below_the_valence_band_top_eV": 0.01, "other_spins_edge_above_the_conduction_band_bottom_eV": 0.99, "top_and_bottom_have_opposite_spins": true}, "structure": {"cell": {"a": 6.139, "b": 6.911, "c": 8.49, "beta": 110.31}, "sites": [["Co", "2a", 0, 0, 0], ["O", "4e", 0.0093, 0.006, 0.2461], ["O", "4e", 0.2352, 0.2247, 0.0559], ["H", "4e", 0.1095, 0.5611, 0.2151], ["H", "4e", 0.1111, 0.5714, 0.8385], ["H", "4e", 0.3198, 0.2438, 0.979], ["H", "4e", 0.3578, 0.2184, 0.1662], ["Br", "4e", 0.3334, 0.7383, 0.0873]], "relaxed_in": "r²SCAN+U+rVV10 (U = 2.3 eV on Co)", "starting_structure": "a calculated one from the Materials Project"}, "ground_state": {"method": "r²SCAN+U+rVV10", "program": "our DFT code", "energy_above_hull_meV_per_atom": 4, "magnetic_order": "ferromagnetic", "kind_of_order_is_decided_in_this_method": false}, "notes_on_the_results": {"notes": ["The remaining notes are on the crystal's structure and ground state.", "The magnetic order is undecided, since the lowest states are too close to rank with confidence.", "The gap depends on the order: in r²SCAN+U+rVV10 and on the same k-points, another state, with opposed spins and no net moment, has a gap that is 0.08 eV wider.", "The electrons with a U may settle in several states, and this is the lowest that a search found in this cell."]}, "run_times": {"this_property": ["Our DFT code, r²SCAN+U+rVV10 single point with density of states (30 atoms, 80 k-points, 560-point k-mesh for the density of states, spin-polarised): 1.9 min on 16 vCPUs (AMD EPYC)."]}}